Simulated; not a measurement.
{"material": "amorphous Si₅₃Al₄₇ oxide", "nominal_atomic_percent": {"Al": 17.0, "O": 63.83, "Si": 19.17}, "how_its_cells_were_made": "The learned potential PET-MAD-S 1.6 cooled 6 melts of about 100 atoms (starting temperature 3700 to 4500 K) at 81 to 99 K/ps, with its pressure corrected to DFT's, to 45% of their starting temperature, and then to 300 K in a few ps. VASP, in r²SCAN+rVV10 without spin, then relaxed each glass's atoms and volume at 0 K. Springs kept the hot anions from pairing. So fast a quench leaves more disorder than a real glass has, and the composition may really crystallise or unmix.", "cell": "Number 6 of 6. One cell's values scatter about the glass's.", "atoms_in_the_cell": {"Al": 18, "O": 65, "Si": 19}, "structure": {"method": "A learned potential's quench, last relaxed in r²SCAN+rVV10 by our DFT code.", "cubic_cell_side_angstrom": 11.041, "positions_angstrom": {"Al": [[10.46, 7.99, 2.77], [0.68, 5.44, 6.59], [6.88, 2.42, 9.74], [7.23, 8.54, 7.87], [7.47, 1.29, 1.06], [7.49, 8.1, 4.66], [9.26, 3.56, 10.51], [1.98, 9.19, 7.57], [2.86, 0.19, 0.01], [2.38, 9.32, 2.37], [10.37, 4.71, 1.75], [10.79, 7.0, 8.59], [6.89, 4.97, 8.43], [11.04, 10.55, 0.86], [2.82, 6.24, 7.93], [3.07, 5.57, 4.79], [0.5, 2.22, 10.73], [6.34, 10.19, 2.37]], "O": [[2.48, 10.82, 7.92], [6.7, 9.66, 4.42], [7.21, 0.6, 6.1], [10.89, 6.03, 2.88], [8.79, 9.03, 8.46], [1.09, 8.41, 3.33], [10.96, 3.76, 0.4], [7.95, 4.06, 9.47], [5.42, 0.52, 2.92], [3.05, 7.27, 4.59], [3.45, 2.42, 8.13], [8.09, 2.69, 4.84], [10.47, 9.96, 2.44], [5.79, 3.51, 8.69], [3.28, 8.0, 1.77], [2.37, 4.4, 3.67], [4.68, 0.05, 5.39], [2.49, 5.33, 6.4], [6.61, 6.8, 8.75], [3.03, 7.91, 7.97], [4.22, 10.52, 10.27], [9.78, 6.62, 9.89], [9.99, 6.23, 7.21], [3.02, 10.52, 3.41], [3.63, 2.06, 4.12], [3.95, 5.15, 8.62], [1.44, 9.04, 5.91], [9.39, 1.9, 6.85], [10.21, 9.8, 10.6], [7.93, 7.69, 6.36], [0.99, 1.93, 7.45], [6.09, 9.45, 6.97], [4.92, 7.25, 10.94], [1.09, 5.92, 8.3], [0.53, 6.66, 5.17], [7.49, 7.21, 0.12], [8.96, 5.11, 0.74], [11.02, 1.18, 0.89], [3.48, 1.4, 1.06], [7.56, 5.1, 6.85], [8.37, 1.98, 10.72], [6.36, 9.11, 9.59], [9.37, 0.28, 4.63], [8.03, 10.8, 2.38], [10.45, 2.62, 9.3], [3.82, 3.43, 10.52], [6.51, 10.85, 0.57], [6.37, 0.79, 9.2], [7.07, 4.53, 3.24], [10.98, 4.31, 5.48], [9.04, 8.66, 3.84], [6.0, 2.37, 0.35], [10.43, 0.11, 8.37], [4.42, 3.55, 2.07], [1.76, 10.12, 0.89], [9.72, 4.04, 3.28], [5.84, 8.61, 2.01], [6.41, 6.8, 4.37], [9.78, 7.59, 1.27], [5.14, 6.1, 2.21], [8.11, 2.37, 2.23], [9.04, 6.01, 4.79], [1.85, 1.31, 9.92], [0.33, 8.7, 8.48], [4.69, 4.7, 4.37]], "Si": [[9.18, 10.31, 3.38], [8.18, 3.38, 3.4], [10.12, 9.71, 9.02], [4.44, 2.62, 0.75], [4.16, 3.62, 8.95], [9.0, 6.69, 0.22], [4.76, 7.52, 1.52], [10.46, 5.31, 4.34], [8.53, 1.34, 5.59], [5.82, 10.65, 10.12], [6.12, 10.48, 5.76], [3.7, 3.52, 3.49], [4.14, 0.51, 3.91], [5.89, 5.57, 3.53], [2.26, 1.31, 8.26], [6.27, 7.57, 10.18], [10.52, 1.65, 7.96], [8.61, 6.18, 6.35], [1.59, 7.9, 4.83]]}}, "density": {"method": "The volume that VASP's r²SCAN+rVV10 gave after the learned potential's quench.", "known_error": "It was 4% from the measured density (root mean square) in 45 oxide glasses and dense films.", "g_per_cm3": 2.54}, "thermal_conductivity": {"method": "Calculated by the harmonic theory of Allen and Feldman, in r²SCAN+rVV10 without spin, by our plane-wave PAW DFT code. That relaxed the cell's atoms again at its volume, to 0.003 eV/Å, and found its force constants by perturbation theory, at 500 eV and Γ. They were interpolated to 4×4×4 wavevectors, with the long-ranged forces of the Born charges. A mode's diffusivity sums its couplings to the others by the heat flux, and we gave that sum's delta function a Gaussian's standard deviation of 1.5 meV, which is four spacings of the lower half of the modes. The modes have Bose–Einstein statistics, and the structure is frozen at every temperature. Anharmonicity, the long free paths of sound waves, any electrons' heat and a film's interfaces are left out.", "known_error": "It usually reads low, and it failed its check on films. For about 55 bulk oxide glasses at room temperature, it gave a median 0.8 of the measured value, and 0.65 to 1.1 for eight in ten. About a quarter of those were measured as diffusivities, which we multiplied by our own heat capacities. For 19 oxide and nitride films the median was 0.8 too, but that range was 0.5 to 1.6, and it predicted the changes between one laboratory's films no better than assuming none. In–Zn and In–Ga–Zn oxides read 0.45 to 0.75, and no oxide of Hf or Zr could be checked. Other temperatures are nearly unchecked, and the cold values can be much lower still, as Si₃N₄'s was at 100 K.", "at_300_k_w_per_m_k": 0.968, "along_x_y_and_z_at_300_k_w_per_m_k": [0.869, 1.07, 0.964], "by_temperature_w_per_m_k": {"100 K": 0.442, "150 K": 0.642, "200 K": 0.786, "250 K": 0.89, "300 K": 0.968, "400 K": 1.07, "500 K": 1.14, "600 K": 1.18}}, "dielectric_response": {"method": "Perturbation theory in r²SCAN+rVV10 by our DFT code, on a shifted 2×2×2 mesh, with the ions' part from the harmonic modes at Γ. One soft mode can dominate that part in a cell.", "known_error": "These weren't themselves checked against measurements. In 356 oxide cells both constants were a median 2% above those of a method in VASP, whose static constant erred by about 25% against measured oxides. That one was 1.6 to 1.8 times too high for five of nine films with much La or Zr, and only 0.4 to 0.6 of the four highest measured constants, those of Nb₂O₅, SrTa₂O₆, LaLuO₃ and a bismuth borate.", "electronic_dielectric_constant": 2.38, "static_dielectric_constant": 5.56, "mean_born_charges_e": {"Al": 2.69, "O": -1.67, "Si": 3.17}}, "run_times": ["r²SCAN+rVV10 relaxation, perturbation theory with a field and Allen–Feldman sums in our DFT code (102 atoms): 398 s on 16 vCPUs (AMD EPYC)."]}